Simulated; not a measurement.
{"material": "amorphous SiO₂/largely crystalline HfO₂ with an oxide layer of 50% Ba and 50% Nd", "family": "dipole layers between amorphous silica and largely crystalline hafnia", "design": {"dopant": "Ba", "codopant": "Nd", "share": 50}, "added_cations_1e14_per_cm2": {"Ba": 3.63, "Nd": 3.63}, "method": "Learned potentials made this structure. NEP89 quenched the two films, and PET-MAD relaxed them, and then, with every mass set to 25 u, melted the middle of the stack at 5000 K, held it at 3200 K for 4.5 ps, cooled it to 1400 K in 9 ps and then to 100 K, and relaxed it. r²SCAN in our DFT code at 500 eV (PAW, Γ point, dipole correction) then relaxed it for up to 12 steps, towards 0.12 eV/Å. Atoms tagged 0 stayed where the potentials put them, and those tagged 2 moved as one body. The undoped stacks' and crystalline oxides' values were calculated beforehand in our DFT code, with the same PAW files. A threshold shift is the vacuum step of a blank, which is the same stack with a layer of HfO₂, less this stack's. The learned potential is poor for open 4f shells, so it melted La in place of Nd, and only the DFT relaxation tells the two apart. There Nd is trivalent, with its 4f electrons held in the core, so their levels are left out of the gap.", "check_against_measurements": "This method missed its check: for six elements, differences between mean shifts were 0.32 V off, where 0.25 was allowed and predicting no change gives 0.44. That supports a large change's direction, and not its size. The other quantities are unchecked. No measured shift was compared for Ba. No measured shift was compared for Nd.", "limits": "There is no silicon channel, gate metal or fixed charge, and the layer was put at the interface by hand. The potentials have no explicit long-range electrostatics. PET-MAD's energies favour large dipoles more than r²SCAN's do, so it probably exaggerates differences between layers. The slab's free faces can set its gap. The melt's height is fixed by an assumed volume for each oxide, which the added thickness mostly repeats.", "note": "This is one small glass. Its step scatters from glass to glass by 0.6 to 1.2 V, depending on the layer, so only the mean of many is a prediction. A state's shares are as our DFT code divides it among the atoms, and another division would give other shares.", "caution": "Some of these results are doubtful; see the notes after them.", "zero_of_the_shifts": "The blank only adds HfO₂ to HfO₂, which should shift nothing, yet its vacuum step lies 0.26 ± 0.05 V from that of the stack with no layer, for an unknown cause. So the zero of these shifts is unsure by about that much, and those from the blank were mostly more negative than the measured ones.", "threshold_shift_of_all_cells_V": {"mean": -1.04, "standard_error": 0.076, "cells": 128, "mean_from_the_stack_with_no_layer": -0.775}, "r2SCAN": {"vacuum_step_hafnia_less_silica_eV": -0.278, "slab_gap_eV": 4.364, "highest_filled_state_shares": {"Si": 0.0, "O": 0.94, "Hf": 0.03, "Nd": 0.01, "Ba": 0.01}, "lowest_empty_state_shares": {"Si": 0.19, "O": 0.64, "Hf": 0.02, "Nd": 0.13, "Ba": 0.02}, "threshold_shift_V": -1.248, "largest_force_left_eV_per_angstrom": 0.111, "dopants": {"Ba": {"effective_coordination_number": 5.72, "oxygen_bond_angstrom": 2.767, "share_of_its_oxygens_on_Si": 0.45, "share_of_its_oxygens_on_Hf": 0.59}, "Nd": {"effective_coordination_number": 6.14, "oxygen_bond_angstrom": 2.412, "share_of_its_oxygens_on_Si": 0.48, "share_of_its_oxygens_on_Hf": 0.56}}, "Si_O_Si_bridges": 43, "oxygens_on_one_Si": 10, "O_O_bonds": 0}, "structure_from_the_learned_potentials": {"cell_angstrom": [10.5, 10.5, 30.0], "elements": "Si Si O O Si O Si O Si Si O O O O O O Si O O Si O O Si O O O O O Si O O O O Si O O Si Si O O Si O Si Si O O Si Si O O O O O O Si O O O O O O O Si O O Si O Si Si O O Si O O O Hf Hf O Hf Hf O Hf Hf O O O O O O Hf O O O O O O O O O Hf Hf O O O Hf Hf O O O Hf O O O O Hf O Hf O O Hf Hf O Hf Hf Hf Hf O O O O O Hf O Hf O O O O O Hf O O O Hf Nd O Nd O O Ba Ba Nd O O Ba Nd Ba O O O O O", "tags": "101011110001111000100001101100000001100111100011101010011100011000010001112212221112122122111221222121121112122221211122121121211122221121211122111111111111111111", "positions_angstrom": [[0.134, 5.145, 11.238], [3.743, 7.962, 6.387], [8.913, 7.272, 13.399], [6.683, 7.696, 8.282], [8.642, 8.876, 13.696], [1.444, 8.069, 9.582], [6.593, 0.008, 12.187], [2.713, 5.641, 9.459], [7.82, 4.75, 7.44], [2.595, 2.684, 7.716], [5.491, 1.182, 6.553], [4.186, 8.329, 14.269], [5.303, 3.244, 12.585], [5.358, 0.169, 13.295], [5.976, 10.011, 10.737], [7.615, 5.301, 8.958], [2.109, 6.927, 8.696], [10.08, 1.79, 8.553], [6.236, 6.252, 10.762], [6.416, 6.373, 9.166], [4.412, 10.348, 8.515], [3.906, 3.559, 8.036], [4.159, 0.345, 6.979], [7.321, 1.439, 12.107], [7.364, 9.201, 12.729], [9.396, 4.462, 7.277], [3.117, 0.449, 14.483], [4.298, 1.424, 10.718], [6.806, 7.455, 6.67], [1.114, 6.364, 7.564], [6.284, 1.548, 9.05], [2.072, 2.208, 9.153], [2.573, 7.153, 5.535], [4.028, 4.717, 9.156], [5.128, 5.672, 8.504], [0.17, 3.805, 10.247], [10.332, 7.983, 9.73], [6.64, 1.864, 7.484], [7.368, 5.939, 6.415], [2.788, 2.388, 12.54], [2.066, 1.139, 13.381], [1.317, 5.213, 12.297], [0.135, 10.328, 11.782], [9.496, 8.738, 6.742], [3.752, 9.564, 6.087], [1.523, 3.654, 7.043], [4.454, 9.893, 14.404], [0.521, 2.275, 9.781], [4.218, 4.011, 10.597], [0.493, 5.216, 5.347], [7.218, 5.059, 13.499], [6.892, 3.44, 7.207], [0.896, 1.843, 14.199], [9.544, 8.254, 8.303], [1.056, 6.641, 5.972], [10.169, 6.464, 10.321], [10.071, 9.22, 10.728], [0.094, 1.289, 11.011], [3.296, 7.754, 7.951], [2.926, 1.389, 6.826], [8.011, 1.134, 7.087], [1.671, 10.411, 12.366], [4.112, 2.725, 11.651], [10.473, 7.84, 5.79], [5.292, 7.533, 6.054], [9.605, 1.288, 7.059], [10.063, 10.273, 6.677], [5.216, 0.526, 9.751], [0.107, 3.94, 6.339], [7.954, 8.522, 6.2], [10.096, 2.412, 5.95], [8.747, 5.653, 13.58], [5.923, 2.297, 20.965], [5.849, 0.493, 18.922], [1.933, 4.095, 22.836], [8.653, 0.594, 24.218], [3.962, 4.287, 16.88], [4.652, 7.6, 22.642], [3.406, 0.596, 24.227], [6.067, 2.346, 23.117], [8.392, 0.58, 19.082], [1.935, 9.333, 19.156], [3.476, 0.895, 16.803], [9.904, 4.098, 22.632], [0.19, 2.328, 20.958], [9.903, 0.597, 22.636], [4.702, 2.349, 24.594], [5.875, 9.353, 21.014], [4.652, 0.6, 22.64], [0.82, 5.846, 23.118], [3.399, 2.386, 20.731], [8.488, 8.048, 18.76], [8.317, 3.297, 19.602], [9.901, 7.597, 22.633], [1.932, 7.598, 22.838], [3.368, 9.436, 20.616], [9.95, 2.349, 24.592], [7.51, 9.347, 24.642], [7.51, 5.842, 24.647], [7.2, 9.41, 19.413], [6.067, 9.346, 23.12], [8.575, 5.965, 20.48], [2.191, 2.456, 16.788], [2.26, 2.346, 24.653], [9.695, 7.635, 20.427], [9.814, 0.434, 20.528], [3.189, 4.517, 19.115], [2.261, 9.347, 24.652], [3.148, 7.397, 19.13], [3.405, 7.596, 24.229], [7.182, 0.596, 22.826], [4.652, 4.104, 22.642], [1.932, 0.596, 22.839], [2.454, 9.46, 17.158], [0.82, 2.346, 23.121], [5.716, 3.811, 18.701], [7.025, 2.191, 18.578], [5.402, 5.868, 20.895], [9.952, 9.342, 24.592], [8.656, 7.592, 24.219], [9.673, 4.321, 20.543], [7.509, 2.344, 24.641], [4.514, 0.689, 20.486], [4.638, 7.732, 20.463], [0.819, 9.345, 23.121], [1.655, 5.942, 18.823], [7.182, 4.096, 22.827], [0.613, 7.707, 18.881], [7.874, 2.204, 16.85], [0.269, 4.457, 18.81], [7.179, 7.594, 22.834], [3.405, 4.096, 24.228], [9.951, 5.843, 24.589], [8.655, 4.093, 24.217], [2.332, 5.743, 16.943], [5.725, 8.022, 18.768], [4.702, 5.847, 24.604], [8.556, 9.321, 20.95], [2.259, 5.847, 24.648], [4.729, 3.952, 20.446], [0.618, 9.339, 20.955], [0.7, 5.914, 20.937], [4.704, 9.349, 24.598], [6.065, 5.844, 23.125], [1.705, 2.527, 19.142], [9.788, 9.948, 13.109], [7.21, 3.856, 11.349], [4.825, 2.375, 16.704], [9.648, 5.061, 14.754], [9.801, 0.424, 16.439], [6.502, 2.444, 14.789], [4.12, 7.779, 16.814], [9.232, 4.912, 12.108], [5.241, 5.767, 16.673], [7.497, 5.8, 18.018], [1.33, 4.16, 14.562], [4.772, 6.096, 13.062], [4.95, 10.13, 15.938], [0.563, 0.364, 18.914], [8.48, 9.226, 15.226], [3.58, 4.376, 14.925], [3.242, 0.699, 18.79]]}, "structure_after_r2SCAN": {"cell_angstrom": [10.5, 10.5, 30.0], "elements": "Si Si O O Si O Si O Si Si O O O O O O Si O O Si O O Si O O O O O Si O O O O Si O O Si Si O O Si O Si Si O O Si Si O O O O O O Si O O O O O O O Si O O Si O Si Si O O Si O O O Hf Hf O Hf Hf O Hf Hf O O O O O O Hf O O O O O O O O O Hf Hf O O O Hf Hf O O O Hf O O O O Hf O Hf O O Hf Hf O Hf Hf Hf Hf O O O O O Hf O Hf O O O O O Hf O O O Hf Nd O Nd O O Ba Ba Nd O O Ba Nd Ba O O O O O", "tags": "101011110001111000100001101100000001100111100011101010011100011000010001112212221112122122111221222121121112122221211122121121211122221121211122111111111111111111", "positions_angstrom": [[0.102, 5.168, 11.148], [3.743, 7.962, 6.387], [8.864, 7.346, 13.222], [6.683, 7.696, 8.282], [8.656, 8.919, 13.667], [1.447, 8.068, 9.585], [6.68, 0.171, 12.072], [2.708, 5.626, 9.446], [7.82, 4.75, 7.44], [2.595, 2.684, 7.716], [5.491, 1.182, 6.553], [4.215, 8.83, 14.264], [5.29, 3.28, 12.615], [5.395, 0.476, 13.06], [6.038, 10.046, 10.685], [7.615, 5.301, 8.958], [2.109, 6.927, 8.696], [10.08, 1.79, 8.553], [6.258, 6.299, 10.758], [6.416, 6.373, 9.166], [4.412, 10.348, 8.515], [3.906, 3.559, 8.036], [4.159, 0.345, 6.979], [7.441, 1.571, 11.909], [7.365, 9.387, 12.774], [9.396, 4.462, 7.277], [3.171, 0.898, 14.298], [4.294, 1.453, 10.705], [6.806, 7.455, 6.67], [1.114, 6.364, 7.564], [6.284, 1.548, 9.05], [2.072, 2.208, 9.153], [2.573, 7.153, 5.535], [4.028, 4.717, 9.156], [5.128, 5.672, 8.504], [0.167, 3.839, 10.158], [10.331, 8.012, 9.728], [6.64, 1.864, 7.484], [7.368, 5.939, 6.415], [2.701, 2.591, 12.341], [2.01, 1.358, 13.218], [1.285, 5.29, 12.183], [0.135, 10.384, 11.773], [9.496, 8.738, 6.742], [3.752, 9.564, 6.087], [1.523, 3.654, 7.043], [4.507, 10.383, 14.256], [0.521, 2.301, 9.766], [4.373, 4.027, 10.551], [0.493, 5.216, 5.347], [7.277, 5.115, 13.477], [6.892, 3.44, 7.207], [0.816, 2.032, 14.015], [9.544, 8.254, 8.303], [1.056, 6.641, 5.972], [10.126, 6.488, 10.258], [10.093, 9.257, 10.725], [0.082, 1.335, 10.997], [3.296, 7.754, 7.951], [2.926, 1.389, 6.826], [8.011, 1.134, 7.087], [1.682, 10.517, 12.331], [4.148, 2.784, 11.621], [10.473, 7.84, 5.79], [5.292, 7.533, 6.054], [9.605, 1.288, 7.059], [10.063, 10.273, 6.677], [5.211, 0.548, 9.744], [0.107, 3.94, 6.339], [7.954, 8.522, 6.2], [10.096, 2.412, 5.95], [8.798, 5.727, 13.474], [6.17, 3.246, 20.589], [6.061, 1.405, 18.589], [2.17, 5.032, 22.496], [8.89, 1.531, 23.878], [4.244, 5.151, 16.596], [4.888, 8.537, 22.303], [3.643, 1.533, 23.888], [6.304, 3.283, 22.778], [8.563, 1.605, 18.976], [2.197, 10.224, 18.906], [3.597, 1.653, 16.505], [10.141, 5.035, 22.292], [0.412, 3.272, 20.575], [10.14, 1.534, 22.296], [4.939, 3.286, 24.254], [6.127, 10.289, 20.694], [4.889, 1.537, 22.3], [1.057, 6.783, 22.778], [3.623, 3.303, 20.374], [8.823, 9.19, 18.316], [8.537, 4.374, 19.129], [10.138, 8.534, 22.293], [2.169, 8.535, 22.498], [3.642, 10.354, 20.333], [10.187, 3.286, 24.252], [7.747, 10.284, 24.302], [7.747, 6.779, 24.307], [7.433, 10.373, 19.116], [6.304, 10.283, 22.78], [8.839, 6.95, 19.99], [2.177, 3.062, 16.433], [2.496, 3.284, 24.313], [9.953, 8.584, 20.07], [10.068, 1.356, 20.228], [3.406, 5.342, 18.751], [2.498, 10.284, 24.312], [3.392, 8.264, 18.947], [3.642, 8.533, 23.89], [7.419, 1.533, 22.486], [4.889, 5.041, 22.302], [2.169, 1.533, 22.5], [2.658, 10.232, 16.912], [1.056, 3.283, 22.781], [5.894, 4.724, 18.266], [7.265, 3.113, 18.27], [5.637, 6.768, 20.569], [10.188, 10.28, 24.252], [8.893, 8.53, 23.879], [9.908, 5.263, 20.162], [7.746, 3.281, 24.301], [4.738, 1.615, 20.157], [4.925, 8.644, 20.173], [1.055, 10.282, 22.781], [1.917, 6.84, 18.531], [7.419, 5.033, 22.488], [0.867, 8.607, 18.524], [8.122, 2.741, 16.598], [0.569, 5.329, 18.472], [7.416, 8.531, 22.494], [3.642, 5.033, 23.889], [10.188, 6.781, 24.249], [8.892, 5.031, 23.877], [2.75, 6.765, 16.724], [6.011, 8.897, 18.459], [4.939, 6.784, 24.264], [8.798, 10.208, 20.64], [2.496, 6.784, 24.309], [4.968, 4.867, 20.074], [0.878, 10.241, 20.639], [0.931, 6.847, 20.595], [4.941, 10.286, 24.258], [6.302, 6.781, 22.785], [1.917, 3.387, 18.785], [9.818, 9.994, 13.121], [7.096, 4.026, 11.365], [4.916, 3.154, 16.354], [9.771, 5.274, 14.643], [10.004, 0.545, 16.318], [6.746, 2.518, 14.643], [4.365, 8.55, 16.675], [9.21, 4.93, 12.023], [5.503, 6.565, 16.112], [7.865, 6.875, 17.44], [1.39, 4.33, 14.371], [4.964, 6.551, 13.258], [5.126, 10.822, 15.695], [0.776, 1.236, 18.604], [8.527, 9.122, 15.231], [3.523, 5.041, 14.738], [3.428, 1.566, 18.493]]}, "notes_on_the_results": {"known_limit": "Where our DFT code holds a lanthanide's 4f shell in the core, it uses pslibrary's PAW files with an added f projector. That projector was set by agreement with VASP, so a repeat in VASP isn't wholly independent. "}, "run_times": ["melt and quench of 2 cells with the learned potential PET-MAD, 64 runs (162 atoms): 2,136 to 4,537 s each on 4 vCPUs (AMD EPYC, Intel Xeon).", "r²SCAN relaxation in our DFT code, 128 runs (162 atoms): 134 to 1,223 s each on 16 vCPUs (AMD EPYC, Intel Xeon).", "HSE06 single point in our DFT code, 4 runs (162 atoms): 414 to 756 s each on 16 vCPUs (AMD EPYC, Intel Xeon)."]}